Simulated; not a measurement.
{"formula": "SrPd2Sb2", "space_group": "P4/nmm", "property": "dilute substitutional solute", "of": {"solute": "Si"}, "method": {"name": "r²SCAN supercell, relaxed in a fixed cell and corrected for its strain", "program": "dft", "known_error": "In pure non-magnetic metals, plain r²SCAN missed 22 measured heats of solution by 0.13 eV on average and up to 0.5, 32 changes of volume by 0.6 Å³ and up to 3.8, with transition metals' the worst, and 18 bindings with a vacancy by 0.07 eV and up to 0.2, and all three heats at saturation were 0.3 to 0.7 eV too high; no compound was checked."}, "notes": ["One atom of Si took the place of one of Sb or Pd or Sr in a supercell of 50 atoms that repeats every 10.4 Å, and the atoms were relaxed in the fixed cell. Each of five unlike sites was calculated.", "An element's sites are numbered in the order in which the structure lists them.", "The values leave out spin–orbit coupling."], "structure": {"origin_choice": 2, "cell": {"a": 4.667, "c": 10.771}, "sites": [["Sr", "2c", 0.25, 0.25, 0.2407], ["Pd", "2a", 0.75, 0.25, 0], ["Pd", "2c", 0.25, 0.25, 0.6279], ["Sb", "2b", 0.75, 0.25, 0.5], ["Sb", "2c", 0.25, 0.25, 0.8735]], "relaxed_in": "r²SCAN", "starting_structure": "a calculated one from the Materials Project"}, "values": {"replaces": "Sb", "site": ["Sb", "2c", 0.25, 0.25, 0.8735], "heat_of_solution_from_its_element_eV": -0.41, "chemical_potential_of_the_replaced_atom_for_that_heat_from_its_element_eV": -0.63, "heat_of_solution_at_saturation_eV": 0.46, "change_of_volume_Å3_per_solute_atom": -11.0}, "ground_state": {"method": "r²SCAN", "program": "dft", "energy_above_hull_meV_per_atom": 0, "magnetic_order": "none"}, "notes_on_the_results": {"notes": ["Its heat of solution on Sb2 is −0.41 eV, counted from Si (space group Fd-3m), so dissolving it gives off heat. That is for the growth of the host that favours the solute most, with a chemical potential, counted from the element at 0 K, of −0.63 eV for Sb, in equilibrium with solid SrPd₃Sb₂ from Alexandria and solid Sr₃Pd₄Sb₄ from Alexandria. The heat would be −0.33 eV on Sb1, 0.68 eV on Pd1, 0.90 eV on Pd2 and 1.61 eV on Sr, in the growth that favours each. So those differences needn't be site preferences. The Si prefers the site of Sb2 to that of Pd1 by 1.46 eV where the host is grown poorest in Sb, the site of Sb2 to that of Pd1 by 0.55 eV where it is poorest in Pd, and the site of Sb2 to that of Pd1 by 1.19 eV where it is poorest in Sr. At saturation the heat on Sb2 is 0.46 eV, with chemical potentials, counted from the elements at 0 K, of −0.39 eV for Si and −0.14 eV for Sb, in equilibrium with solid Pd₂Si from the Materials Project and solid SrSb (structure by analogy). That heat depends on how stable solid SrSb really is, for which only a predicted structure was used. The higher the heat at saturation, the less dissolves.", "With the Si on Sb2, relaxing moves the nearest atoms: 5 Pd by 0.26 Å inwards on average. The Si ends 0.06 Å off the site, and as nearest neighbours has 5 Pd at 2.41 Å. By the cell's stress and the host's bulk modulus, each atom of Si would shrink the crystal by 11.0 Å³, or 47% of a mean atom's volume. For the fixed cell's strain, 0.02 eV has been taken off its energy there. This state has no moments, and no run started with one on the solute.", "On Sb1 the Si would change the volume by −12.1 Å³, and has 4 Pd at 2.46 Å. On Pd1 it would change the volume by +2.4 Å³, and has 2 Pd at 2.54 Å and 4 Sb at 2.70 to 2.85 Å. On Pd2 it would change the volume by +4.8 Å³, and has 5 Sb at 2.68 to 2.76 Å. On Sr it would change the volume by +0.5 Å³, ends 1.18 Å off the site, and has 4 Pd at 2.53 Å and 1 Sb at 3.01 Å.", "No site between the atoms was calculated. Each cell was relaxed again after the Si had been pushed 0.3 Å off its place, so that no symmetry could hold it. That gained no more than 0.02 eV. A lower form may still have been missed. Zero-point motion and the entropy of vibrations are left out."]}, "run_times": {"this_property": ["Choice of a supercell: 3 s on 16 vCPUs (AMD EPYC).", "r²SCAN single point, 3 runs (10 atoms, 720 k-points): 96 s to 1.8 min each on 4 vCPUs (AMD EPYC), summing to 5.2 min.", "r²SCAN single point, 15 runs (50 atoms): from 86 s (18 k-points, spin-polarised) to 5.5 min (144 k-points) on 16 vCPUs (AMD EPYC), summing to 58 min.", "r²SCAN relaxation in a fixed cell, 15 runs (50 atoms, 18 k-points): from 54 s (5 steps) to 3.0 min (10 steps) on 16 vCPUs (AMD EPYC), summing to 22 min.", "Together these used 22 vCPU-hours.", "Its runs, timed or not, include those on the perfect crystal, but not any shared ones behind its elements' energies and its competing phases."]}}